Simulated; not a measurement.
{"formula": "V2OF5", "space_group": "P1", "property": "electric field gradients and quadrupole couplings", "method": {"name": "r²SCAN+U (U = 1 eV on V)", "program": "dft", "known_error": "In our tests on 74 crystals, none a known magnet or with a U, 83 quadrupole couplings lay typically 10% from the measured ones, but small ones can be far off, and in four salts with nearly degenerate d orbitals Fe's Mössbauer splittings were mostly 1.6 to 3 times too large."}, "notes": ["The gradients are for atoms at rest. Vzz is the tensor's principal value of largest size. A coupling is the size of eQVzz/h, for the isotope's tabulated quadrupole moment Q (Stone, IAEA, INDC(NDS)-0833, 2021). A site's number counts its element's sites in the structure's order.", "The gradients are those of the magnetic state, whose order, uneven filling of the orbitals or slight distortion can give a site a gradient or an asymmetry that the structure's symmetry forbids. Where it makes a site's atoms differ, the largest is given. An NQR line leaves out the hyperfine field of that order, which would split it.", "The remaining notes are on the crystal's structure and ground state.", "In our tests on five chlorides and bromides, the gap in r²SCAN with a U was up to 1.5 eV too narrow. We have tested no fluoride, whose gap may be several eV too narrow.", "r²SCAN+U can choose the wrong magnetic order, or give one to a crystal that really has none."], "caution": "Some of these results are doubtful; see the notes after them.", "values": {"sites": {"V1": {"Vzz_1e21_V_per_m2": 0.78, "asymmetry": 0.8, "Vzz_axis": "at 29° to its shortest bond (to O)", "isotope": "51V", "quadrupole_coupling_size_MHz": 0.979, "highest_NQR_line_MHz": 0.195}, "V2": {"Vzz_1e21_V_per_m2": -11.1, "asymmetry": 0.19, "Vzz_axis": "along its bonds to F and O", "isotope": "51V", "quadrupole_coupling_size_MHz": 14.0, "highest_NQR_line_MHz": 2.98}, "V3": {"Vzz_1e21_V_per_m2": 0.69, "asymmetry": 0.77, "Vzz_axis": "at 34° to its shortest bond (to O)", "isotope": "51V", "quadrupole_coupling_size_MHz": 0.869, "highest_NQR_line_MHz": 0.175}, "V4": {"Vzz_1e21_V_per_m2": -10.9, "asymmetry": 0.17, "Vzz_axis": "along its bonds to F and O", "isotope": "51V", "quadrupole_coupling_size_MHz": 13.7, "highest_NQR_line_MHz": 2.92}, "V5": {"Vzz_1e21_V_per_m2": -2.1, "asymmetry": 0.16, "Vzz_axis": "towards a neighbouring O", "isotope": "51V", "quadrupole_coupling_size_MHz": 2.64, "highest_NQR_line_MHz": 0.565}, "V6": {"Vzz_1e21_V_per_m2": -10.8, "asymmetry": 0.18, "Vzz_axis": "at 83° to its shortest bond (to F)", "isotope": "51V", "quadrupole_coupling_size_MHz": 13.6, "highest_NQR_line_MHz": 2.91}, "V7": {"Vzz_1e21_V_per_m2": -1.95, "asymmetry": 0.4, "Vzz_axis": "towards a neighbouring O", "isotope": "51V", "quadrupole_coupling_size_MHz": 2.46, "highest_NQR_line_MHz": 0.518}, "V8": {"Vzz_1e21_V_per_m2": -11.0, "asymmetry": 0.14, "Vzz_axis": "along its bonds to F and O", "isotope": "51V", "quadrupole_coupling_size_MHz": 13.9, "highest_NQR_line_MHz": 2.97}, "O1": {"Vzz_1e21_V_per_m2": 0.37, "asymmetry": 0.98, "isotope": "17O", "quadrupole_coupling_size_MHz": 0.23, "highest_NQR_line_MHz": 0.061}, "O2": {"Vzz_1e21_V_per_m2": -0.55, "asymmetry": 0.04, "isotope": "17O", "quadrupole_coupling_size_MHz": 0.339, "highest_NQR_line_MHz": 0.102}, "O3": {"Vzz_1e21_V_per_m2": -0.67, "asymmetry": 0.2, "isotope": "17O", "quadrupole_coupling_size_MHz": 0.413, "highest_NQR_line_MHz": 0.123}, "O4": {"Vzz_1e21_V_per_m2": -0.36, "asymmetry": 0.93, "isotope": "17O", "quadrupole_coupling_size_MHz": 0.22, "highest_NQR_line_MHz": 0.059}, "F1": {"Vzz_1e21_V_per_m2": 10.2, "asymmetry": 0.25}, "F2": {"Vzz_1e21_V_per_m2": 11.0, "asymmetry": 0.08}, "F3": {"Vzz_1e21_V_per_m2": 11.1, "asymmetry": 0.24}, "F4": {"Vzz_1e21_V_per_m2": 10.5, "asymmetry": 0.44}, "F5": {"Vzz_1e21_V_per_m2": 10.4, "asymmetry": 0.43}, "F6": {"Vzz_1e21_V_per_m2": 10.3, "asymmetry": 0.23}, "F7": {"Vzz_1e21_V_per_m2": 11.3, "asymmetry": 0.32}, "F8": {"Vzz_1e21_V_per_m2": 11.2, "asymmetry": 0.32}, "F9": {"Vzz_1e21_V_per_m2": 10.8, "asymmetry": 0.15}, "F10": {"Vzz_1e21_V_per_m2": 11.2, "asymmetry": 0.25}, "F11": {"Vzz_1e21_V_per_m2": 9.49, "asymmetry": 0.08}, "F12": {"Vzz_1e21_V_per_m2": 11.8, "asymmetry": 0.25}, "F13": {"Vzz_1e21_V_per_m2": 10.3, "asymmetry": 0.08}, "F14": {"Vzz_1e21_V_per_m2": 10.8, "asymmetry": 0.28}, "F15": {"Vzz_1e21_V_per_m2": 10.9, "asymmetry": 0.28}, "F16": {"Vzz_1e21_V_per_m2": 9.44, "asymmetry": 0.08}, "F17": {"Vzz_1e21_V_per_m2": 11.4, "asymmetry": 0.29}, "F18": {"Vzz_1e21_V_per_m2": 11.4, "asymmetry": 0.33}, "F19": {"Vzz_1e21_V_per_m2": 10.8, "asymmetry": 0.04}, "F20": {"Vzz_1e21_V_per_m2": 11.3, "asymmetry": 0.29}}}, "structure": {"cell": {"a": 5.123, "b": 5.294, "c": 17.08, "alpha": 88.61, "beta": 81.42, "gamma": 61.59}, "sites": [["V", "1a", 0, 0, 0], ["V", "1a", 0.0113, 0.5441, 0.4957], ["V", "1a", 0.2596, 0.3679, 0.129], ["V", "1a", 0.2721, 0.9174, 0.6262], ["V", "1a", 0.5055, 0.2656, 0.7483], ["V", "1a", 0.5076, 0.7785, 0.2476], ["V", "1a", 0.7623, 0.133, 0.3773], ["V", "1a", 0.7674, 0.6521, 0.8778], ["O", "1a", 0.299, 0.0955, 0.1828], ["O", "1a", 0.3678, 0.0836, 0.7085], ["O", "1a", 0.7998, 0.8631, 0.4329], ["O", "1a", 0.859, 0.8189, 0.9625], ["F", "1a", 0.1863, 0.2352, 0.0354], ["F", "1a", 0.1938, 0.4393, 0.8391], ["F", "1a", 0.1927, 0.9511, 0.3363], ["F", "1a", 0.1888, 0.7467, 0.5359], ["F", "1a", 0.2531, 0.2153, 0.5592], ["F", "1a", 0.2347, 0.7106, 0.0671], ["F", "1a", 0.293, 0.6067, 0.689], ["F", "1a", 0.3258, 0.568, 0.2134], ["F", "1a", 0.3317, 0.3768, 0.4076], ["F", "1a", 0.3461, 0.8655, 0.9145], ["F", "1a", 0.6855, 0.4854, 0.7877], ["F", "1a", 0.6887, 0.2001, 0.0886], ["F", "1a", 0.696, 0.6906, 0.5857], ["F", "1a", 0.6927, 0.9896, 0.2836], ["F", "1a", 0.7464, 0.9652, 0.8138], ["F", "1a", 0.7393, 0.4555, 0.3122], ["F", "1a", 0.7935, 0.3375, 0.9384], ["F", "1a", 0.8307, 0.3335, 0.4602], ["F", "1a", 0.8306, 0.6119, 0.1594], ["F", "1a", 0.8516, 0.1312, 0.6625]], "relaxed_in": "r²SCAN+U (U = 1 eV on V)", "starting_structure": "a calculated one from the Materials Project"}, "ground_state": {"method": "r²SCAN+U", "program": "dft", "energy_above_hull_meV_per_atom": 0, "magnetic_order": "ferromagnetic"}, "notes_on_the_results": {"notes": ["By Löwdin's projections, V2's d orbitals hold 3.06 electrons, and dxy + dx²−y² − (dxz + dyz)/2 − dz² is −0.75, with z along the axis of Vzz; V4's d orbitals hold 3.06 electrons, and dxy + dx²−y² − (dxz + dyz)/2 − dz² is −0.73, with z along the axis of Vzz; V8's d orbitals hold 3.06 electrons, and dxy + dx²−y² − (dxz + dyz)/2 − dz² is −0.72, with z along the axis of Vzz. These counts move charge from anions to cations, so they compare only between sites with like neighbours, and to about 0.03 electron. A positive imbalance makes Vzz more positive, but uneven p orbitals, which aren't counted, often outweigh it.", "Where the asymmetry is near 1, Vzz's sign and axis say little.", "The remaining notes are on the crystal's structure and ground state.", "The electrons with a U may settle in several states, and this is the lowest that a search found in this cell."]}, "run_times": {"this_property": ["r²SCAN+U single point with electric field gradients (32 atoms, 112 k-points, spin-polarised): 5.0 min on 16 vCPUs (Intel Xeon).", "r²SCAN+U single point (32 atoms, 112 k-points, spin-polarised): 6.3 min on 16 vCPUs (Intel Xeon).", "Together these used 3.0 vCPU-hours."]}}